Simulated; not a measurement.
{"formula": "IrPdSb6", "space_group": "C2/m", "property": "relaxed structure and formation energy", "method": {"name": "r²SCAN+rVV10", "program": "dft"}, "notes": ["A learned potential took the relaxation's first steps, and DFT finished it. No distortion of lower symmetry was looked for, except any that an order of spins or orbitals brings, so the crystal may be unstable against one.", "The values with spin–orbit coupling rest on a further run, with no atom moved. All the others leave it out.", "The hull is built from a list of measured and predicted phases of these elements, in the same method. Most of those were relaxed by a learned potential and then loosely by DFT, which in a few left the potential's cell as it was.", "In our tests the cohesive energies of 22 transition metals missed by 0.4 eV per atom on average, and a compound carries its elements' errors in proportion.", "The states at the Fermi level are averaged over about 0.1 eV.", "A label such as Sb1 counts that element's sites, in the structure's order.", "The formation energy is relative to fcc Ir, fcc Pd (ferromagnetic in r²SCAN+rVV10, unlike the real metal; the moments lower that metal by about 10 meV per Pd atom) and rhombohedral Sb.", "Our list of phases has no other structure of this formula, so none was compared."], "structure": {"cell": {"a": 13.189, "b": 9.356, "c": 9.382, "beta": 134.57}, "sites": [["Ir", "4e", 0.25, 0.25, 0], ["Pd", "4f", 0.25, 0.25, 0.5], ["Sb", "4i", 0.1531, 0, 0.3086], ["Sb", "4i", 0.1622, 0, 0.0111], ["Sb", "8j", 0.002, 0.3463, 0.8441], ["Sb", "8j", 0.1534, 0.1583, 0.6571]], "relaxed_in": "r²SCAN+rVV10", "before_relaxation": {"source": "a calculated one from the Alexandria database", "space_group": "C2/m", "cell": {"a": 13.35, "b": 9.46, "c": 9.485, "beta": 134.64}, "sites": [["Ir", "4e", 0.25, 0.25, 0], ["Pd", "4f", 0.25, 0.25, 0.5], ["Sb", "4i", 0.1523, 0, 0.3084], ["Sb", "4i", 0.1625, 0, 0.0104], ["Sb", "8j", 0.0023, 0.3455, 0.8449], ["Sb", "8j", 0.1542, 0.1581, 0.6579]]}}, "values": {"formation_energy_eV_per_atom": -0.283, "energy_above_hull_meV_per_atom": 42, "cohesive_energy_eV_per_atom": 3.89, "band_gap_eV": 0.0, "states_at_fermi_level_per_eV_per_atom": 0.41, "unenhanced_sommerfeld_coefficient_mJ_per_K2_per_mol_of_atoms": 0.98, "density_g_per_cm3": 8.29, "volume_Å3_per_atom": 25.77, "magnetic_order": "none", "formation_energy_with_spin_orbit_eV_per_atom": -0.277, "band_gap_with_spin_orbit_eV": 0.0, "states_at_fermi_level_with_spin_orbit_per_eV_per_atom": 0.42, "dimensions_of_bonding": 3, "is_polar": false, "nearest_neighbours_Å": {"Ir–Sb": 2.63, "Pd–Sb": 2.67}, "neighbours": {"Ir": "6 Sb (2 at 2.63 and 4 at 2.64 Å) [octahedron, angles 85 to 95°]", "Pd": "6 Sb (2 at 2.67, 2 at 2.68 and 2 at 2.69 Å) [octahedron, angles 83 to 97°]", "Sb1": "2 Pd at 2.67 Å and 2 Sb at 2.88 and 2.96 Å", "Sb2": "2 Ir at 2.64 Å and 2 Sb at 2.88 and 2.96 Å", "Sb3": "1 Ir at 2.63 Å, 1 Pd at 2.69 Å and 2 Sb at 2.88 and 2.96 Å", "Sb4": "1 Ir at 2.64 Å, 1 Pd at 2.68 Å and 2 Sb at 2.88 and 2.96 Å"}, "lowest_mixture_of_other_formulas": [{"formula": "IrSb3", "space_group": "Im-3", "share_of_atoms": 0.5, "formation_energy_eV_per_atom": -0.386, "structure_is_from": "the Materials Project"}, {"formula": "PdSb2", "space_group": "Pa-3", "share_of_atoms": 0.375, "formation_energy_eV_per_atom": -0.353, "structure_is_from": "the Materials Project"}, {"formula": "Sb", "share_of_atoms": 0.125}], "energy_above_that_mixture_meV_per_atom": 42}, "notes_on_the_results": {"notes": ["No lower state came from starting with parallel or opposed spins."], "on_the_method": {"known_error": "On compounds with a large volume per atom in our tests, it missed measured formation enthalpies by 0.06 eV per atom and volumes by 1.7% on average. Its competing phases and elements may have used any of our builds. Put on one zero, their energies agreed within 0.13 meV per atom in nine of ten, but about one magnetic run in fifty ended in another state."}}, "run_times": {"relaxation_and_ground_state": ["The learned potential PET-MAD, first guess at the structure, which DFT may not use (16 atoms): 11 s on 4 vCPUs (AMD EPYC).", "r²SCAN+rVV10 single point, 13 runs: from 6 s (16 atoms, 3×3×3 k-mesh, spin-polarised) to 83 s (32 atoms, 48 k-points, spin-polarised, light settings) on 16 vCPUs, summing to 5.2 min.", "r²SCAN+rVV10 relaxation (16 atoms, 105 k-points, 5 steps): 14 s on 16 vCPUs (AMD EPYC).", "r²SCAN+rVV10 single point with band energies (16 atoms, 105 k-points, bands at 171 k-points): 34 s on 16 vCPUs (Intel Xeon).", "r²SCAN+rVV10 single point with density of states (16 atoms, 45 k-points, 360-point k-mesh for the density of states): 21 s on 16 vCPUs (Intel Xeon).", "r²SCAN+rVV10+SOC single point with density of states (16 atoms, 45 k-points, 360-point k-mesh for the density of states): 74 s on 16 vCPUs (Intel Xeon).", "Together these used 2.0 vCPU-hours."]}}